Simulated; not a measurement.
{"formula": "V2OF5", "space_group": "P1", "property": "lattice thermal conductivity", "of": {"temperature_K": 600}, "method": {"name": "the phonons' Boltzmann equation with three-phonon, four-phonon and isotope scattering but none by spins, and wave-like tunnelling between branches, on forces from r²SCAN+U", "program": "The DFT code, phono3py 4.13 and FourPhonon 1.3, with our own scripts for the force constants", "known_error": "In our test of r²SCAN near 300 K on 7 crystals with such strongly damped phonons, it was typically a factor of 1.4 from the measured value, and mostly too low. None of those was a metal or a magnet, or held hydrogen."}, "notes": ["The crystal is taken as perfectly ordered, and any mixing of its elements on one kind of site, as in a solid solution, would usually lower the conductivity, and greatly if their masses differ widely.", "The conductivity is a mean over directions, for the perfect lattice as it is at 0 K, whether or not that survives to this temperature.", "The force constants were fitted to the forces in 296 randomly displaced supercells, with Born charges found by perturbation theory with PBEsol+U, on the crystal as relaxed in that, with a U of 2.4 eV on V.", "The forces are those of the ferromagnetic state that was calculated, at 0 K. Heat that the spins carry is left out, and so is their scattering of phonons. That scattering would lower the lattice's part, above all where the spins are disordered. In our test at 300 K, MnF₂, MnO and MnTe, and NiO and Fe₂O₃ with a U, came out at 0.7 to 1.4 times their measured conductivities, but Cr₂O₃ at 3.4 times.", "The strongest bonds set the cubic forces' share, which says little of a loosely held atom.", "The carriers' medians are weighted by the heat that each mode carries, and that of the free path needn't be the product of the other two. These medians follow whichever modes still carry the heat, so more scattering can raise them.", "Branches are counted from the lowest at each wavevector.", "The phonons' mesh has 1,331 wavevectors, and a listed mode's share of the heat is that of all its equivalent wavevectors together. The modes nearest Γ also stand for the longer waves that the mesh misses, so their shares, and those of the lowest frequencies, depend on the mesh. The four-phonon rates are sampled at random, so the lifetime and share of a mode that is scattered mostly that way can be far off.", "Tunnelling between branches is in the conductivity, and is left out of the shares of the heat and of the medians.", "An element's sites are numbered in the order in which the structure lists them.", "The heat capacity and the diffusivity too are the vibrations' alone.", "Wavevectors q are in the reciprocal axes of the conventional cell.", "The remaining notes are on the crystal's structure and ground state.", "In our tests on five chlorides and bromides, the gap in r²SCAN with a U was up to 1.5 eV too narrow. We have tested no fluoride, whose gap may be several eV too narrow.", "r²SCAN+U can choose the wrong magnetic order, or give one to a crystal that really has none."], "caution": "Some of these results are doubtful; see the notes after them.", "structure": {"cell": {"a": 5.074, "b": 5.117, "c": 5.288, "alpha": 90.78, "beta": 118.18, "gamma": 119.25}, "sites": [["V", "1a", 0, 0, 0], ["V", "1a", 0.0074, 0.4849, 0.4764], ["O", "1a", 0.0715, 0.3343, 0.2515], ["F", "1a", 0.1135, 0.2533, 0.7576], ["F", "1a", 0.4945, 0.1392, 0.2604], ["F", "1a", 0.4975, 0.8523, 0.7411], ["F", "1a", 0.8842, 0.7421, 0.2429], ["F", "1a", 0.9048, 0.6435, 0.7401]], "relaxed_in": "r²SCAN+U (U = 1 eV on V)", "starting_structure": "a calculated one from the Materials Project"}, "values": {"conductivity_W_per_m_K": 3.4, "conductivity_by_axis_W_per_m_K": {"a": 3.0, "b": 3.1, "c": 3.6}, "principal_conductivities_W_per_m_K": [3.0, 3.1, 4.1], "isotopically_pure_conductivity_W_per_m_K": 3.4, "conductivity_in_100_nm_grains_W_per_m_K": 3.1, "conductivity_by_axis_within_one_100_nm_grain_W_per_m_K": {"a": 2.8, "b": 2.8, "c": 3.3}, "frequency_below_which_heat_is_carried_in_100_nm_grains_cm-1": {"50%": 93, "90%": 305}, "percent_of_heat_by_the_lowest_three_branches_in_100_nm_grains": 71, "lattice_thermal_diffusivity_mm2_per_s": 1.1, "isochoric_heat_capacity_MJ_per_m3_K": 3.11, "heat_carriers": {"median_free_path_nm": 6.1, "median_speed_km_per_s": 3.1, "median_lifetime_ps": 1.8, "percent_of_heat_capacity_that_carries_half_the_heat": 2.2}, "frequency_below_which_heat_is_carried_cm-1": {"50%": 86, "90%": 288}, "percent_of_heat_by_frequency_cm-1": {"0 to 50": 23, "50 to 100": 36, "100 to 150": 17, "150 to 200": 6, "200 to 250": 4, "250 to 300": 3, "300 to 350": 3, "350 to 400": 2, "over 400": 4}, "percent_of_heat_by_branch": {"1": 33, "2": 26, "3": 15, "4": 3, "5": 3, "6": 2, "7 to 24": 18}, "modes_that_carry_the_most_heat": [{"branch": 3, "at": "q = (0, 0, 1/11)", "equivalent_wavevectors": 2, "frequency_cm-1": 41, "speed_km_per_s": 5.8, "lifetime_ps": 13, "percent_of_heat": 1.7}, {"branch": 3, "at": "q = (0, 1/11, 0)", "equivalent_wavevectors": 2, "frequency_cm-1": 34, "speed_km_per_s": 6.0, "lifetime_ps": 7.9, "percent_of_heat": 1.2}, {"branch": 2, "at": "q = (0, 1/11, 0)", "equivalent_wavevectors": 2, "frequency_cm-1": 30, "speed_km_per_s": 5.5, "lifetime_ps": 7.6, "percent_of_heat": 1.0}, {"branch": 2, "at": "q = (1/11, −1/11, 0)", "equivalent_wavevectors": 2, "frequency_cm-1": 31, "speed_km_per_s": 5.0, "lifetime_ps": 8.2, "percent_of_heat": 0.9}, {"branch": 1, "at": "q = (0, 1/11, −1/11)", "equivalent_wavevectors": 2, "frequency_cm-1": 20, "speed_km_per_s": 3.1, "lifetime_ps": 22, "percent_of_heat": 0.9}, {"branch": 1, "at": "q = (0, 1/11, 0)", "equivalent_wavevectors": 2, "frequency_cm-1": 27, "speed_km_per_s": 4.9, "lifetime_ps": 7.7, "percent_of_heat": 0.8}, {"branch": 2, "at": "q = (1/11, 0, −1/11)", "equivalent_wavevectors": 2, "frequency_cm-1": 31, "speed_km_per_s": 4.4, "lifetime_ps": 8.8, "percent_of_heat": 0.7}, {"branch": 1, "at": "q = (1/11, 0, 0)", "equivalent_wavevectors": 2, "frequency_cm-1": 17, "speed_km_per_s": 2.8, "lifetime_ps": 23, "percent_of_heat": 0.7}], "heat_capacity_weighted_anharmonic_linewidth_percent_of_frequency": 5.1, "cubic_forces_at_classical_thermal_displacements_percent_of_harmonic": 28, "four_phonon_percent_of_heat_carrying_phonons_scattering": 17, "tunnelling_percent_of_conductivity": 21}, "ground_state": {"method": "r²SCAN+U", "program": "dft", "energy_above_hull_meV_per_atom": 2, "magnetic_order": "ferromagnetic"}, "notes_on_the_results": {"notes": ["Those differ slightly, which adds to the error of any difference between the runs, and can by itself fail a check.", "The direction of the lowest principal value lies 9° from a.", "The conductivity would be 18% higher without four-phonon scattering, and 1% lower in the relaxation-time approximation.", "Our own correction for the longest sound waves, which phono3py's mesh samples poorly, gives 6% of the conductivity.", "The grains' walls are taken to scatter every phonon. The conductivity in grains includes 0.73 W/(m K) of tunnelling, which was calculated again with the walls' scattering added to the modes' widths. The values by axis within one grain include tunnelling.", "Tunnelling isn't calculated again for the mean values without four-phonon scattering and with one isotope of each element, but is held at 0.73 W/(m K).", "By the fitted force constants, the lowest optical mode at Γ is 105 cm⁻¹, with 91% of its kinetic energy on F (27% on F3 and 24% on F2); and the lowest mode of the waves that double the cell, at q = (0, 1/2, 1/2), is 81 cm⁻¹, with 54% of its kinetic energy on V (28% on V1 and 27% on V2), 33% on F (13% on F5 and 10% on F3) and 13% on O. A mode can be low because its atoms are heavy, so these shares needn't show which atom is held most loosely.", "At 600 K its phonons are strongly damped. Heat then also shifts their frequencies, which is left out, and can change the value by a third or more.", "A separate calculation of its harmonic spectrum, by frozen waves, found no imaginary mode at its own wavevectors."]}, "run_times": {"this_property": ["Drawing of randomly displaced supercells: 3 s on 4 vCPUs (AMD EPYC).", "r²SCAN+U single point, 258 runs (spin-polarised): from 14 s (24 atoms, 24 k-points) to 2.0 min (40 atoms, 18 k-points) on 16 vCPUs, summing to 2.6 h.", "r²SCAN+U single point, 40 runs (24 atoms, 18 k-points, spin-polarised): 33 s to 2.6 min each on 4 vCPUs (AMD EPYC), summing to 37 min.", "r²SCAN+U single point, 2 runs (40 atoms, spin-polarised): 8.3 min (12 k-points) and 8.9 min (16 k-points) on 16 vCPUs (AMD EPYC).", "PBEsol+U single point, 4 runs (8 atoms, spin-polarised): from 8 s (48 k-points, light settings) to 22 s (5×5×5 k-mesh) on 4 vCPUs (AMD EPYC), summing to 57 s.", "PBEsol+U search for the lowest filling of the orbitals, 2 runs (8 atoms, 3×3×3 k-mesh, spin-polarised, light settings): 7 to 23 s each on 4 vCPUs (AMD EPYC).", "PBEsol+U relaxation, 2 runs (8 atoms, spin-polarised): 17 s (5×5×5 k-mesh, 8 steps) and 23 s (7×7×7 k-mesh, 2 steps) on 16 vCPUs (AMD EPYC).", "PBEsol+U single point with band energies, 2 runs (8 atoms, 7×7×7 k-mesh, spin-polarised): 12 s (bands at 29 k-points) and 17 s (bands at 262 k-points) on 16 vCPUs (AMD EPYC).", "PBEsol+U DFPT permittivity and Born charges with their ground state (8 atoms, 6×6×6 k-mesh, 6×6×6 k-mesh for the field's response in a reduced basis, 640-point k-mesh for the sum of the electric susceptibility, spin-polarised): 2.3 min on 16 vCPUs (AMD EPYC).", "phono3py and FourPhonon, phonon Boltzmann transport with three-phonon scattering and randomly sampled four-phonon processes, after a fit of force constants to given forces (8 atoms, 1,331 three-phonon q-points): 12 min on 16 vCPUs (AMD EPYC).", "Together these used 54 vCPU-hours."]}}